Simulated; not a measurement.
{"material": "amorphous La₀.₇Si₀.₃O₁.₄₁N₀.₁₆ on GaN", "family": "amorphous insulators on GaN and silicon carbide", "design": {"channel": "GaN", "host": "La", "guest": "Si", "share": 0.3, "nitrogen": 0.1}, "what": "one periodic stack of amorphous La₀.₇Si₀.₃O₁.₄₁N₀.₁₆ and GaN(0001), with two interfaces", "formula": "Ga120La28H18N128O63Si12", "method": "Quenched from the melt with the learned potential PET-MAD, and partly relaxed in r²SCAN with the channel's inner planes held. The barriers use this stack's line-up, HSE06 edges for the channel, and dielectric-dependent PBE0 edges for the vibrating glass. The channel is two mirrored halves, whose backs are capped with hydrogen and face each other across a gap.", "check_against_measurements": {"summary": "Barriers for holes were compared with 18 photoemission values from three groups, mostly of simple oxides on GaN. A change of insulator within one group's values was 0.63 eV off, against 1.03 eV for predicting no change, but among the metal oxides alone it was hardly better than predicting no change. Barriers for electrons failed the same check (1.6 eV off, no better than no change), and oxynitrides, the interface's own dipole and the other properties are unchecked.", "properties": {"barrier for holes": {"bar": "missed, with an error in a change of 0.63 eV, where 0.5 was allowed and predicting no change gives 1.03", "least_change_taken_as_resolved": "0.65 eV"}}, "failed": {"barrier for electrons": "an error in a change of 1.63 eV, against a bar of 0.50 and 1.60 for predicting no change"}}, "known_limit": "Against 12 measured cases on GaN and SiC, ten of this method's conduction edges were within about 0.8 eV, as often high as low. MgO's was about 3 eV too low, and that of an oxide of Al and Ti 1.5 eV too high. So a change in the barrier for electrons between insulators was no better than predicting none.", "caveats": ["By our own rule, a cell is partly crystallised if its cations' strongest Bragg peak is over half a perfect crystal's. Glassy ones have 0.15 to 0.4 of it, and some lie between.", "The hybrid's gaps of these glasses can miss those of real films by about 2 eV either way. Silica's is 9.9 eV against a measured 8.9 (Afanas'ev and Stesmans, 2000), and MgO's barriers on GaN are 2.3 eV for holes and 0.1 for electrons, against a measured 1.2 and 2.8 (Supardan and colleagues, 2019)."], "against_photoemission": "This very pair wasn't compared. In the check's La₂O₃ on GaN, the barrier for holes is 0.97 eV below one group's measured value. Nitrogen moves the valence edge, and this design may miss by another amount.", "quench_ps": 13.8, "partly_crystallised": false, "strongest_bragg_peak_of_the_cations": 0.209, "barriers_ev": {"electrons": 2.218, "holes": -0.042}, "r2scan_gap_at_one_k_point_ev": 1.249, "largest_force_left_ev_angstrom": 0.573, "structure_from_learned_potential": {"lattice_angstrom": [[9.567, 5.524, 0.0], [-9.567, 5.524, 0.0], [0.0, 0.0, 47.218]], "sites_fractional": [["Ga", 0.9898, 0.4894, 0.5951], ["Ga", 0.1576, 0.819, 0.5973], ["Ga", 0.0003, 0.9959, 0.594], ["Ga", 0.1711, 0.3327, 0.5986], ["Ga", 0.3333, 0.6681, 0.5965], ["Ga", 0.3277, 0.1633, 0.5972], ["Ga", 0.5065, 0.5049, 0.5953], ["Ga", 0.668, 0.8338, 0.5911], ["Ga", 0.5006, 0.9985, 0.5862], ["Ga", 0.6559, 0.3287, 0.5941], ["Ga", 0.8306, 0.6622, 0.5838], ["Ga", 0.8385, 0.1608, 0.5943], ["N", 0.16, 0.6571, 0.5814], ["N", 0.3286, 0.9936, 0.5828], ["N", 0.1656, 0.1649, 0.5815], ["N", 0.3363, 0.502, 0.5828], ["N", 0.4991, 0.8309, 0.5795], ["N", 0.4913, 0.3295, 0.5807], ["N", 0.6667, 0.6682, 0.5781], ["N", 0.8361, 0.998, 0.5792], ["N", 0.6707, 0.1661, 0.5809], ["N", 0.8252, 0.4916, 0.5798], ["N", 0.0011, 0.8289, 0.5797], ["N", 0.0021, 0.3291, 0.5819], ["Ga", 0.166, 0.6654, 0.5402], ["Ga", 0.3302, 0.9998, 0.5394], ["Ga", 0.1672, 0.168, 0.5402], ["Ga", 0.3329, 0.4996, 0.5407], ["Ga", 0.4988, 0.8306, 0.5379], ["Ga", 0.4978, 0.3328, 0.5397], ["Ga", 0.664, 0.6661, 0.5371], ["Ga", 0.8346, 0.0006, 0.5385], ["Ga", 0.6695, 0.1684, 0.5385], ["Ga", 0.8331, 0.4965, 0.5379], ["Ga", 0.0029, 0.8357, 0.5381], ["Ga", 0.0018, 0.3329, 0.5401], ["N", 0.0, 0.5, 0.5257], ["N", 0.1667, 0.8333, 0.5257], ["N", 0.0, 0.0, 0.5257], ["N", 0.1667, 0.3333, 0.5257], ["N", 0.3333, 0.6667, 0.5257], ["N", 0.3333, 0.1667, 0.5257], ["N", 0.5, 0.5, 0.5257], ["N", 0.6667, 0.8333, 0.5257], ["N", 0.5, 0.0, 0.5257], ["N", 0.6667, 0.3333, 0.5257], ["N", 0.8333, 0.6667, 0.5257], ["N", 0.8333, 0.1667, 0.5257], ["Ga", 0.0, 0.5, 0.4842], ["Ga", 0.1667, 0.8333, 0.4842], ["Ga", 0.0, 0.0, 0.4842], ["Ga", 0.1667, 0.3333, 0.4842], ["Ga", 0.3333, 0.6667, 0.4842], ["Ga", 0.3333, 0.1667, 0.4842], ["Ga", 0.5, 0.5, 0.4842], ["Ga", 0.6667, 0.8333, 0.4842], ["Ga", 0.5, 0.0, 0.4842], ["Ga", 0.6667, 0.3333, 0.4842], ["Ga", 0.8333, 0.6667, 0.4842], ["Ga", 0.8333, 0.1667, 0.4842], ["N", 0.1667, 0.6667, 0.4706], ["N", 0.3333, 1.0, 0.4706], ["N", 0.1667, 0.1667, 0.4706], ["N", 0.3333, 0.5, 0.4706], ["N", 0.5, 0.8333, 0.4706], ["N", 0.5, 0.3333, 0.4706], ["N", 0.6667, 0.6667, 0.4706], ["N", 0.8333, 1.0, 0.4706], ["N", 0.6667, 0.1667, 0.4706], ["N", 0.8333, 0.5, 0.4706], ["N", 0.0, 0.8333, 0.4706], ["N", 1.0, 0.3333, 0.4706], ["Ga", 0.1667, 0.6667, 0.4292], ["Ga", 0.3333, 1.0, 0.4292], ["Ga", 0.1667, 0.1667, 0.4292], ["Ga", 0.3333, 0.5, 0.4292], ["Ga", 0.5, 0.8333, 0.4292], ["Ga", 0.5, 0.3333, 0.4292], ["Ga", 0.6667, 0.6667, 0.4292], ["Ga", 0.8333, 1.0, 0.4292], ["Ga", 0.6667, 0.1667, 0.4292], ["Ga", 0.8333, 0.5, 0.4292], ["Ga", 0.0, 0.8333, 0.4292], ["Ga", 1.0, 0.3333, 0.4292], ["N", 0.0, 0.5, 0.4156], ["N", 0.1667, 0.8333, 0.4156], ["N", 0.0, 0.0, 0.4156], ["N", 0.1667, 0.3333, 0.4156], ["N", 0.3333, 0.6667, 0.4156], ["N", 0.3333, 0.1667, 0.4156], ["N", 0.5, 0.5, 0.4156], ["N", 0.6667, 0.8333, 0.4156], ["N", 0.5, 0.0, 0.4156], ["N", 0.6667, 0.3333, 0.4156], ["N", 0.8333, 0.6667, 0.4156], ["N", 0.8333, 0.1667, 0.4156], ["Ga", 0.0, 0.5, 0.3742], ["Ga", 0.1667, 0.8333, 0.3742], ["Ga", 0.0, 0.0, 0.3742], ["Ga", 0.1667, 0.3333, 0.3742], ["Ga", 0.3333, 0.6667, 0.3742], ["Ga", 0.3333, 0.1667, 0.3742], ["Ga", 0.5, 0.5, 0.3742], ["Ga", 0.6667, 0.8333, 0.3742], ["Ga", 0.5, 0.0, 0.3742], ["Ga", 0.6667, 0.3333, 0.3742], ["Ga", 0.8333, 0.6667, 0.3742], ["Ga", 0.8333, 0.1667, 0.3742], ["N", 0.1667, 0.6667, 0.3606], ["N", 0.3333, 1.0, 0.3606], ["N", 0.1667, 0.1667, 0.3606], ["N", 0.3333, 0.5, 0.3606], ["N", 0.5, 0.8333, 0.3606], ["N", 0.5, 0.3333, 0.3606], ["N", 0.6667, 0.6667, 0.3606], ["N", 0.8333, 1.0, 0.3606], ["N", 0.6667, 0.1667, 0.3606], ["N", 0.8333, 0.5, 0.3606], ["N", 0.0, 0.8333, 0.3606], ["N", 1.0, 0.3333, 0.3606], ["H", 0.3333, 1.0, 0.339], ["H", 0.1667, 0.1667, 0.339], ["H", 0.3333, 0.5, 0.339], ["H", 0.5, 0.8333, 0.339], ["H", 0.6667, 0.6667, 0.339], ["H", 0.6667, 0.1667, 0.339], ["H", 0.8333, 0.5, 0.339], ["H", 0.0, 0.8333, 0.339], ["H", 1.0, 0.3333, 0.339], ["Ga", 0.9969, 0.4995, 0.9951], ["Ga", 0.1753, 0.8362, 0.9996], ["Ga", 0.0044, 0.9991, 0.0098], ["Ga", 0.158, 0.3167, 0.0017], ["Ga", 0.3311, 0.664, 0.9975], ["Ga", 0.3378, 0.1658, 0.0033], ["Ga", 0.4977, 0.4989, 0.0006], ["Ga", 0.6646, 0.8308, 0.998], ["Ga", 0.5, 0.0052, 0.9948], ["Ga", 0.6697, 0.3395, 0.0031], ["Ga", 0.8345, 0.67, 0.9981], ["Ga", 0.835, 0.17, 0.0073], ["N", 0.1647, 0.6632, 0.0122], ["N", 0.3385, 0.0008, 0.0144], ["N", 0.1714, 0.163, 0.0168], ["N", 0.3268, 0.4924, 0.0122], ["N", 0.5001, 0.835, 0.0114], ["N", 0.5008, 0.336, 0.0156], ["N", 0.6657, 0.6666, 0.0127], ["N", 0.8341, 0.9996, 0.0131], ["N", 0.667, 0.1679, 0.0135], ["N", 0.8382, 0.5064, 0.0132], ["N", 0.003, 0.8313, 0.0141], ["N", 0.001, 0.3366, 0.0142], ["Ga", 0.1665, 0.6654, 0.0538], ["Ga", 0.3343, 0.9992, 0.0551], ["Ga", 0.1696, 0.1686, 0.0576], ["Ga", 0.3332, 0.5004, 0.0544], ["Ga", 0.499, 0.8337, 0.0534], ["Ga", 0.5002, 0.3344, 0.0562], ["Ga", 0.6669, 0.6664, 0.0545], ["Ga", 0.8309, 0.9982, 0.0567], ["Ga", 0.6636, 0.1657, 0.0556], ["Ga", 0.8357, 0.5017, 0.0545], ["Ga", 0.0006, 0.8296, 0.056], ["Ga", 0.0019, 0.3368, 0.0558], ["N", 0.0, 0.5, 0.0686], ["N", 0.1667, 0.8333, 0.0686], ["N", 0.0, 0.0, 0.0686], ["N", 0.1667, 0.3333, 0.0686], ["N", 0.3333, 0.6667, 0.0686], ["N", 0.3333, 0.1667, 0.0686], ["N", 0.5, 0.5, 0.0686], ["N", 0.6667, 0.8333, 0.0686], ["N", 0.5, 0.0, 0.0686], ["N", 0.6667, 0.3333, 0.0686], ["N", 0.8333, 0.6667, 0.0686], ["N", 0.8333, 0.1667, 0.0686], ["Ga", 0.0, 0.5, 0.11], ["Ga", 0.1667, 0.8333, 0.11], ["Ga", 0.0, 0.0, 0.11], ["Ga", 0.1667, 0.3333, 0.11], ["Ga", 0.3333, 0.6667, 0.11], ["Ga", 0.3333, 0.1667, 0.11], ["Ga", 0.5, 0.5, 0.11], ["Ga", 0.6667, 0.8333, 0.11], ["Ga", 0.5, 0.0, 0.11], ["Ga", 0.6667, 0.3333, 0.11], ["Ga", 0.8333, 0.6667, 0.11], ["Ga", 0.8333, 0.1667, 0.11], ["N", 0.1667, 0.6667, 0.1236], ["N", 0.3333, 1.0, 0.1236], ["N", 0.1667, 0.1667, 0.1236], ["N", 0.3333, 0.5, 0.1236], ["N", 0.5, 0.8333, 0.1236], ["N", 0.5, 0.3333, 0.1236], ["N", 0.6667, 0.6667, 0.1236], ["N", 0.8333, 1.0, 0.1236], ["N", 0.6667, 0.1667, 0.1236], ["N", 0.8333, 0.5, 0.1236], ["N", 0.0, 0.8333, 0.1236], ["N", 1.0, 0.3333, 0.1236], ["Ga", 0.1667, 0.6667, 0.165], ["Ga", 0.3333, 1.0, 0.165], ["Ga", 0.1667, 0.1667, 0.165], ["Ga", 0.3333, 0.5, 0.165], ["Ga", 0.5, 0.8333, 0.165], ["Ga", 0.5, 0.3333, 0.165], ["Ga", 0.6667, 0.6667, 0.165], ["Ga", 0.8333, 1.0, 0.165], ["Ga", 0.6667, 0.1667, 0.165], ["Ga", 0.8333, 0.5, 0.165], ["Ga", 0.0, 0.8333, 0.165], ["Ga", 1.0, 0.3333, 0.165], ["N", 0.0, 0.5, 0.1786], ["N", 0.1667, 0.8333, 0.1786], ["N", 0.0, 0.0, 0.1786], ["N", 0.1667, 0.3333, 0.1786], ["N", 0.3333, 0.6667, 0.1786], ["N", 0.3333, 0.1667, 0.1786], ["N", 0.5, 0.5, 0.1786], ["N", 0.6667, 0.8333, 0.1786], ["N", 0.5, 0.0, 0.1786], ["N", 0.6667, 0.3333, 0.1786], ["N", 0.8333, 0.6667, 0.1786], ["N", 0.8333, 0.1667, 0.1786], ["Ga", 0.0, 0.5, 0.22], ["Ga", 0.1667, 0.8333, 0.22], ["Ga", 0.0, 0.0, 0.22], ["Ga", 0.1667, 0.3333, 0.22], ["Ga", 0.3333, 0.6667, 0.22], ["Ga", 0.3333, 0.1667, 0.22], ["Ga", 0.5, 0.5, 0.22], ["Ga", 0.6667, 0.8333, 0.22], ["Ga", 0.5, 0.0, 0.22], ["Ga", 0.6667, 0.3333, 0.22], ["Ga", 0.8333, 0.6667, 0.22], ["Ga", 0.8333, 0.1667, 0.22], ["N", 0.1667, 0.6667, 0.2336], ["N", 0.3333, 1.0, 0.2336], ["N", 0.1667, 0.1667, 0.2336], ["N", 0.3333, 0.5, 0.2336], ["N", 0.5, 0.8333, 0.2336], ["N", 0.5, 0.3333, 0.2336], ["N", 0.6667, 0.6667, 0.2336], ["N", 0.8333, 1.0, 0.2336], ["N", 0.6667, 0.1667, 0.2336], ["N", 0.8333, 0.5, 0.2336], ["N", 0.0, 0.8333, 0.2336], ["N", 1.0, 0.3333, 0.2336], ["H", 0.3333, 1.0, 0.2552], ["H", 0.1667, 0.1667, 0.2552], ["H", 0.3333, 0.5, 0.2552], ["H", 0.5, 0.8333, 0.2552], ["H", 0.6667, 0.6667, 0.2552], ["H", 0.6667, 0.1667, 0.2552], ["H", 0.8333, 0.5, 0.2552], ["H", 0.0, 0.8333, 0.2552], ["H", 1.0, 0.3333, 0.2552], ["O", 0.5025, 0.0932, 0.7985], ["Si", 0.937, 0.8087, 0.8164], ["O", 0.2089, 0.576, 0.773], ["La", 0.4739, 0.3568, 0.6613], ["O", 0.9419, 0.4565, 0.6328], ["La", 0.1447, 0.592, 0.6591], ["O", 0.6384, 0.0687, 0.9007], ["O", 0.4947, 0.9302, 0.8469], ["O", 0.3341, 0.6463, 0.959], ["O", 0.2955, 0.7471, 0.8951], ["O", 0.5274, 0.193, 0.6849], ["O", 0.7418, 0.1049, 0.7973], ["Si", 0.7828, 0.0636, 0.8932], ["O", 0.7499, 0.9044, 0.9026], ["O", 0.5208, 0.8513, 0.7903], ["O", 0.0106, 0.9585, 0.7991], ["La", 0.9491, 0.0182, 0.9387], ["La", 0.3561, 0.9665, 0.659], ["O", 0.4838, 0.664, 0.8957], ["O", 0.2318, 0.309, 0.7631], ["O", 0.1941, 0.8592, 0.9615], ["Si", 0.2345, 0.1997, 0.7381], ["N", 0.7364, 0.8777, 0.7564], ["O", 0.4659, 0.7177, 0.7397], ["O", 0.9058, 0.6853, 0.7923], ["Si", 0.4197, 0.322, 0.8456], ["O", 0.0903, 0.9531, 0.9201], ["O", 0.5287, 0.6224, 0.7858], ["La", 0.8275, 0.5524, 0.8579], ["O", 0.7999, 0.0786, 0.8587], ["O", 0.1999, 0.478, 0.8919], ["N", 0.245, 0.771, 0.697], ["O", 0.6806, 0.8388, 0.6296], ["Si", 0.1268, 0.8267, 0.7035], ["La", 0.9539, 0.4595, 0.7909], ["Si", 0.7352, 0.973, 0.6505], ["N", 0.5064, 0.0336, 0.9559], ["O", 0.8184, 0.3506, 0.8785], ["Si", 0.5736, 0.7635, 0.7675], ["O", 0.7553, 0.3963, 0.8217], ["La", 0.7568, 0.2742, 0.6616], ["Si", 0.5002, 0.3317, 0.952], ["O", 0.058, 0.3813, 0.6962], ["O", 0.6486, 0.3573, 0.965], ["O", 0.5679, 0.439, 0.8584], ["O", 0.1815, 0.3269, 0.6373], ["Si", 0.5871, 0.0248, 0.7843], ["O", 0.697, 0.522, 0.6816], ["La", 0.7542, 0.2931, 0.9254], ["Si", 0.3322, 0.6275, 0.8829], ["La", 0.3007, 0.8062, 0.7551], ["O", 0.7343, 0.3623, 0.7667], ["O", 0.8155, 0.5964, 0.9063], ["Si", 0.8134, 0.5597, 0.7069], ["O", 0.0479, 0.5439, 0.8395], ["O", 0.1788, 0.9758, 0.6867], ["O", 0.7817, 0.7582, 0.8295], ["La", 0.6659, 0.6504, 0.9247], ["O", 0.1368, 0.8543, 0.7383], ["N", 0.9496, 0.7215, 0.6977], ["N", 0.9806, 0.4762, 0.9552], ["O", 0.6138, 0.2911, 0.6312], ["La", 0.0146, 0.3296, 0.8606], ["O", 0.0702, 0.0775, 0.7382], ["O", 0.0294, 0.801, 0.8424], ["O", 0.5539, 0.0186, 0.7501], ["O", 0.3401, 0.7075, 0.6338], ["O", 0.834, 0.1254, 0.6338], ["La", 0.2838, 0.0855, 0.7996], ["O", 0.8535, 0.7094, 0.96], ["La", 0.2419, 0.4793, 0.7312], ["O", 0.0912, 0.2298, 0.9666], ["O", 0.433, 0.3416, 0.8096], ["La", 0.9145, 0.8168, 0.7474], ["La", 0.9453, 0.1271, 0.7766], ["O", 0.9875, 0.3404, 0.7486], ["La", 0.1531, 0.4269, 0.9394], ["N", 0.8145, 0.9363, 0.6776], ["La", 0.6215, 0.1705, 0.846], ["La", 0.6159, 0.8234, 0.8458], ["La", 0.3277, 0.0401, 0.9266], ["La", 0.2932, 0.462, 0.8076], ["O", 0.2838, 0.2938, 0.7091], ["O", 0.392, 0.161, 0.8489], ["O", 0.3136, 0.1457, 0.6364], ["La", 0.6584, 0.4928, 0.7886], ["O", 0.744, 0.5793, 0.7365], ["O", 0.3484, 0.1602, 0.7503], ["N", 0.9217, 0.189, 0.9119], ["O", 0.2784, 0.3321, 0.8498], ["O", 0.7942, 0.1723, 0.7122], ["Si", 0.9212, 0.333, 0.7171], ["La", 0.0876, 0.1264, 0.6662], ["La", 0.6511, 0.9286, 0.7118], ["O", 0.2378, 0.8615, 0.7974], ["O", 0.4973, 0.4759, 0.9599], ["La", 0.824, 0.7454, 0.6541], ["O", 0.9887, 0.9626, 0.6317], ["N", 0.841, 0.4227, 0.7083], ["La", 0.0242, 0.6974, 0.9323], ["O", 0.1391, 0.7943, 0.6354], ["O", 0.3538, 0.2013, 0.9644], ["O", 0.6898, 0.8431, 0.9593], ["O", 0.6078, 0.995, 0.6628], ["La", 0.5905, 0.2381, 0.732], ["O", 0.5068, 0.2935, 0.9196], ["La", 0.2377, 0.7823, 0.8417], ["O", 0.0427, 0.3106, 0.8102], ["O", 0.3535, 0.6374, 0.8482], ["O", 0.5792, 0.5398, 0.6311], ["La", 0.508, 0.8526, 0.9326]]}, "structure_after_r2scan": {"lattice_angstrom": [[9.567, 5.524, 0.0], [-9.567, 5.524, 0.0], [0.0, 0.0, 47.218]], "sites_fractional": [["Ga", 0.9923, 0.4948, 0.5956], ["Ga", 0.1667, 0.8278, 0.5962], ["Ga", 0.0003, 0.9972, 0.5948], ["Ga", 0.1699, 0.3326, 0.5987], ["Ga", 0.3312, 0.6626, 0.5968], ["Ga", 0.3302, 0.1691, 0.5967], ["Ga", 0.507, 0.5079, 0.5949], ["Ga", 0.6671, 0.8383, 0.5915], ["Ga", 0.5005, 0.0001, 0.5866], ["Ga", 0.6564, 0.3309, 0.5943], ["Ga", 0.8325, 0.6646, 0.585], ["Ga", 0.8386, 0.165, 0.5946], ["N", 0.1625, 0.6604, 0.5813], ["N", 0.3325, 0.0011, 0.5814], ["N", 0.1644, 0.1648, 0.5813], ["N", 0.3353, 0.4992, 0.5819], ["N", 0.496, 0.8307, 0.5797], ["N", 0.494, 0.3342, 0.5803], ["N", 0.6695, 0.6736, 0.5786], ["N", 0.8365, 0.0013, 0.5794], ["N", 0.6705, 0.1678, 0.5808], ["N", 0.8262, 0.494, 0.5797], ["N", 0.0033, 0.8311, 0.5801], ["N", 0.0022, 0.333, 0.5821], ["Ga", 0.1663, 0.6655, 0.5403], ["Ga", 0.3311, 0.0009, 0.5393], ["Ga", 0.1668, 0.1679, 0.5404], ["Ga", 0.3325, 0.4989, 0.5407], ["Ga", 0.4982, 0.8306, 0.5384], ["Ga", 0.4981, 0.3332, 0.5397], ["Ga", 0.6646, 0.6667, 0.5377], ["Ga", 0.8349, 0.0011, 0.539], ["Ga", 0.6695, 0.1686, 0.5388], ["Ga", 0.8332, 0.4971, 0.5383], ["Ga", 0.003, 0.8358, 0.5386], ["Ga", 0.002, 0.3336, 0.5405], ["N", 0.0, 0.5, 0.5257], ["N", 0.1667, 0.8333, 0.5257], ["N", 0.0, 0.0, 0.5257], ["N", 0.1667, 0.3333, 0.5257], ["N", 0.3333, 0.6667, 0.5257], ["N", 0.3333, 0.1667, 0.5257], ["N", 0.5, 0.5, 0.5257], ["N", 0.6667, 0.8333, 0.5257], ["N", 0.5, 0.0, 0.5257], ["N", 0.6667, 0.3333, 0.5257], ["N", 0.8333, 0.6667, 0.5257], ["N", 0.8333, 0.1667, 0.5257], ["Ga", 0.0, 0.5, 0.4842], ["Ga", 0.1667, 0.8333, 0.4842], ["Ga", 0.0, 0.0, 0.4842], ["Ga", 0.1667, 0.3333, 0.4842], ["Ga", 0.3333, 0.6667, 0.4842], ["Ga", 0.3333, 0.1667, 0.4842], ["Ga", 0.5, 0.5, 0.4842], ["Ga", 0.6667, 0.8333, 0.4842], ["Ga", 0.5, 0.0, 0.4842], ["Ga", 0.6667, 0.3333, 0.4842], ["Ga", 0.8333, 0.6667, 0.4842], ["Ga", 0.8333, 0.1667, 0.4842], ["N", 0.1667, 0.6667, 0.4706], ["N", 0.3333, 1.0, 0.4706], ["N", 0.1667, 0.1667, 0.4706], ["N", 0.3333, 0.5, 0.4706], ["N", 0.5, 0.8333, 0.4706], ["N", 0.5, 0.3333, 0.4706], ["N", 0.6667, 0.6667, 0.4706], ["N", 0.8333, 1.0, 0.4706], ["N", 0.6667, 0.1667, 0.4706], ["N", 0.8333, 0.5, 0.4706], ["N", 0.0, 0.8333, 0.4706], ["N", 1.0, 0.3333, 0.4706], ["Ga", 0.1667, 0.6667, 0.4292], ["Ga", 0.3333, 1.0, 0.4292], ["Ga", 0.1667, 0.1667, 0.4292], ["Ga", 0.3333, 0.5, 0.4292], ["Ga", 0.5, 0.8333, 0.4292], ["Ga", 0.5, 0.3333, 0.4292], ["Ga", 0.6667, 0.6667, 0.4292], ["Ga", 0.8333, 1.0, 0.4292], ["Ga", 0.6667, 0.1667, 0.4292], ["Ga", 0.8333, 0.5, 0.4292], ["Ga", 0.0, 0.8333, 0.4292], ["Ga", 1.0, 0.3333, 0.4292], ["N", 0.0, 0.5, 0.4156], ["N", 0.1667, 0.8333, 0.4156], ["N", 0.0, 0.0, 0.4156], ["N", 0.1667, 0.3333, 0.4156], ["N", 0.3333, 0.6667, 0.4156], ["N", 0.3333, 0.1667, 0.4156], ["N", 0.5, 0.5, 0.4156], ["N", 0.6667, 0.8333, 0.4156], ["N", 0.5, 0.0, 0.4156], ["N", 0.6667, 0.3333, 0.4156], ["N", 0.8333, 0.6667, 0.4156], ["N", 0.8333, 0.1667, 0.4156], ["Ga", 0.0, 0.5, 0.3742], ["Ga", 0.1667, 0.8333, 0.3742], ["Ga", 0.0, 0.0, 0.3742], ["Ga", 0.1667, 0.3333, 0.3742], ["Ga", 0.3333, 0.6667, 0.3742], ["Ga", 0.3333, 0.1667, 0.3742], ["Ga", 0.5, 0.5, 0.3742], ["Ga", 0.6667, 0.8333, 0.3742], ["Ga", 0.5, 0.0, 0.3742], ["Ga", 0.6667, 0.3333, 0.3742], ["Ga", 0.8333, 0.6667, 0.3742], ["Ga", 0.8333, 0.1667, 0.3742], ["N", 0.1667, 0.6667, 0.3606], ["N", 0.3333, 1.0, 0.3606], ["N", 0.1667, 0.1667, 0.3606], ["N", 0.3333, 0.5, 0.3606], ["N", 0.5, 0.8333, 0.3606], ["N", 0.5, 0.3333, 0.3606], ["N", 0.6667, 0.6667, 0.3606], ["N", 0.8333, 1.0, 0.3606], ["N", 0.6667, 0.1667, 0.3606], ["N", 0.8333, 0.5, 0.3606], ["N", 0.0, 0.8333, 0.3606], ["N", 1.0, 0.3333, 0.3606], ["H", 0.3333, 1.0, 0.339], ["H", 0.1667, 0.1667, 0.339], ["H", 0.3333, 0.5, 0.339], ["H", 0.5, 0.8333, 0.339], ["H", 0.6667, 0.6667, 0.339], ["H", 0.6667, 0.1667, 0.339], ["H", 0.8333, 0.5, 0.339], ["H", 0.0, 0.8333, 0.339], ["H", 1.0, 0.3333, 0.339], ["Ga", 0.9979, 0.4995, 0.9953], ["Ga", 0.1749, 0.8385, 0.0001], ["Ga", 0.0063, 0.0049, 0.0073], ["Ga", 0.1566, 0.3153, 0.0012], ["Ga", 0.331, 0.6653, 0.9972], ["Ga", 0.3386, 0.1669, 0.0029], ["Ga", 0.4983, 0.5012, 0.0004], ["Ga", 0.6699, 0.8367, 0.9983], ["Ga", 0.4994, 0.0048, 0.9949], ["Ga", 0.6709, 0.3399, 0.0029], ["Ga", 0.8342, 0.6724, 0.9973], ["Ga", 0.837, 0.1712, 0.0057], ["N", 0.1655, 0.6654, 0.0124], ["N", 0.3393, 0.0027, 0.0146], ["N", 0.1739, 0.165, 0.0168], ["N", 0.3263, 0.4923, 0.0121], ["N", 0.5011, 0.835, 0.0116], ["N", 0.502, 0.3377, 0.0154], ["N", 0.666, 0.6687, 0.0126], ["N", 0.8366, 0.0031, 0.0144], ["N", 0.6685, 0.1688, 0.0133], ["N", 0.8385, 0.508, 0.0131], ["N", 0.0026, 0.8353, 0.0138], ["N", 0.0021, 0.3373, 0.0144], ["Ga", 0.1665, 0.6656, 0.0536], ["Ga", 0.3345, 0.9997, 0.055], ["Ga", 0.1692, 0.168, 0.0572], ["Ga", 0.3327, 0.5, 0.054], ["Ga", 0.4992, 0.8337, 0.0531], ["Ga", 0.5002, 0.3345, 0.0558], ["Ga", 0.667, 0.6668, 0.0542], ["Ga", 0.8317, 0.9989, 0.0563], ["Ga", 0.6643, 0.1657, 0.0551], ["Ga", 0.8358, 0.5024, 0.0542], ["Ga", 0.0004, 0.8311, 0.0553], ["Ga", 0.0014, 0.3364, 0.0555], ["N", 0.0, 0.5, 0.0686], ["N", 0.1667, 0.8333, 0.0686], ["N", 0.0, 0.0, 0.0686], ["N", 0.1667, 0.3333, 0.0686], ["N", 0.3333, 0.6667, 0.0686], ["N", 0.3333, 0.1667, 0.0686], ["N", 0.5, 0.5, 0.0686], ["N", 0.6667, 0.8333, 0.0686], ["N", 0.5, 0.0, 0.0686], ["N", 0.6667, 0.3333, 0.0686], ["N", 0.8333, 0.6667, 0.0686], ["N", 0.8333, 0.1667, 0.0686], ["Ga", 0.0, 0.5, 0.11], ["Ga", 0.1667, 0.8333, 0.11], ["Ga", 0.0, 0.0, 0.11], ["Ga", 0.1667, 0.3333, 0.11], ["Ga", 0.3333, 0.6667, 0.11], ["Ga", 0.3333, 0.1667, 0.11], ["Ga", 0.5, 0.5, 0.11], ["Ga", 0.6667, 0.8333, 0.11], ["Ga", 0.5, 0.0, 0.11], ["Ga", 0.6667, 0.3333, 0.11], ["Ga", 0.8333, 0.6667, 0.11], ["Ga", 0.8333, 0.1667, 0.11], ["N", 0.1667, 0.6667, 0.1236], ["N", 0.3333, 1.0, 0.1236], ["N", 0.1667, 0.1667, 0.1236], ["N", 0.3333, 0.5, 0.1236], ["N", 0.5, 0.8333, 0.1236], ["N", 0.5, 0.3333, 0.1236], ["N", 0.6667, 0.6667, 0.1236], ["N", 0.8333, 1.0, 0.1236], ["N", 0.6667, 0.1667, 0.1236], ["N", 0.8333, 0.5, 0.1236], ["N", 0.0, 0.8333, 0.1236], ["N", 1.0, 0.3333, 0.1236], ["Ga", 0.1667, 0.6667, 0.165], ["Ga", 0.3333, 1.0, 0.165], ["Ga", 0.1667, 0.1667, 0.165], ["Ga", 0.3333, 0.5, 0.165], ["Ga", 0.5, 0.8333, 0.165], ["Ga", 0.5, 0.3333, 0.165], ["Ga", 0.6667, 0.6667, 0.165], ["Ga", 0.8333, 1.0, 0.165], ["Ga", 0.6667, 0.1667, 0.165], ["Ga", 0.8333, 0.5, 0.165], ["Ga", 0.0, 0.8333, 0.165], ["Ga", 1.0, 0.3333, 0.165], ["N", 0.0, 0.5, 0.1786], ["N", 0.1667, 0.8333, 0.1786], ["N", 0.0, 0.0, 0.1786], ["N", 0.1667, 0.3333, 0.1786], ["N", 0.3333, 0.6667, 0.1786], ["N", 0.3333, 0.1667, 0.1786], ["N", 0.5, 0.5, 0.1786], ["N", 0.6667, 0.8333, 0.1786], ["N", 0.5, 0.0, 0.1786], ["N", 0.6667, 0.3333, 0.1786], ["N", 0.8333, 0.6667, 0.1786], ["N", 0.8333, 0.1667, 0.1786], ["Ga", 0.0, 0.5, 0.22], ["Ga", 0.1667, 0.8333, 0.22], ["Ga", 0.0, 0.0, 0.22], ["Ga", 0.1667, 0.3333, 0.22], ["Ga", 0.3333, 0.6667, 0.22], ["Ga", 0.3333, 0.1667, 0.22], ["Ga", 0.5, 0.5, 0.22], ["Ga", 0.6667, 0.8333, 0.22], ["Ga", 0.5, 0.0, 0.22], ["Ga", 0.6667, 0.3333, 0.22], ["Ga", 0.8333, 0.6667, 0.22], ["Ga", 0.8333, 0.1667, 0.22], ["N", 0.1667, 0.6667, 0.2336], ["N", 0.3333, 1.0, 0.2336], ["N", 0.1667, 0.1667, 0.2336], ["N", 0.3333, 0.5, 0.2336], ["N", 0.5, 0.8333, 0.2336], ["N", 0.5, 0.3333, 0.2336], ["N", 0.6667, 0.6667, 0.2336], ["N", 0.8333, 1.0, 0.2336], ["N", 0.6667, 0.1667, 0.2336], ["N", 0.8333, 0.5, 0.2336], ["N", 0.0, 0.8333, 0.2336], ["N", 1.0, 0.3333, 0.2336], ["H", 0.3333, 1.0, 0.2552], ["H", 0.1667, 0.1667, 0.2552], ["H", 0.3333, 0.5, 0.2552], ["H", 0.5, 0.8333, 0.2552], ["H", 0.6667, 0.6667, 0.2552], ["H", 0.6667, 0.1667, 0.2552], ["H", 0.8333, 0.5, 0.2552], ["H", 0.0, 0.8333, 0.2552], ["H", 1.0, 0.3333, 0.2552], ["O", 0.5116, 0.15, 0.7987], ["Si", 0.9489, 0.8455, 0.8157], ["O", 0.2134, 0.6234, 0.7743], ["La", 0.4622, 0.3712, 0.6618], ["O", 0.9476, 0.4791, 0.6332], ["La", 0.1512, 0.6213, 0.6604], ["O", 0.6462, 0.0895, 0.9007], ["O", 0.4987, 0.9664, 0.8453], ["O", 0.3324, 0.646, 0.9591], ["O", 0.307, 0.7956, 0.8961], ["O", 0.529, 0.223, 0.6865], ["O", 0.7546, 0.1688, 0.7964], ["Si", 0.7839, 0.0766, 0.8914], ["O", 0.7428, 0.9131, 0.8996], ["O", 0.5319, 0.9139, 0.7898], ["O", 0.0146, 0.9975, 0.7994], ["La", 0.9428, 0.0076, 0.9351], ["La", 0.3664, 0.0029, 0.6615], ["O", 0.4478, 0.6558, 0.902], ["O", 0.2367, 0.3477, 0.7647], ["O", 0.19, 0.8639, 0.9623], ["Si", 0.2395, 0.2409, 0.7393], ["N", 0.744, 0.9238, 0.7577], ["O", 0.472, 0.7646, 0.7416], ["O", 0.9239, 0.7271, 0.7908], ["Si", 0.4246, 0.3756, 0.8504], ["O", 0.0892, 0.9399, 0.9175], ["O", 0.5355, 0.6862, 0.7909], ["La", 0.8701, 0.5942, 0.8585], ["O", 0.7986, 0.0929, 0.8567], ["O", 0.1709, 0.5219, 0.8936], ["N", 0.2504, 0.8058, 0.6977], ["O", 0.6678, 0.8561, 0.6298], ["Si", 0.1255, 0.8528, 0.7029], ["La", 0.9485, 0.4873, 0.7909], ["Si", 0.7269, 0.9906, 0.6509], ["N", 0.4997, 0.0296, 0.9562], ["O", 0.8297, 0.3671, 0.8755], ["Si", 0.5801, 0.817, 0.7692], ["O", 0.7512, 0.4488, 0.8244], ["La", 0.7604, 0.3023, 0.663], ["Si", 0.4995, 0.3309, 0.9526], ["O", 0.077, 0.4366, 0.6981], ["O", 0.6459, 0.3497, 0.9649], ["O", 0.559, 0.4952, 0.8677], ["O", 0.173, 0.3173, 0.6369], ["Si", 0.5989, 0.0872, 0.7836], ["O", 0.6897, 0.5392, 0.683], ["La", 0.7671, 0.3165, 0.9233], ["Si", 0.3207, 0.6596, 0.8855], ["La", 0.3067, 0.8587, 0.7559], ["O", 0.7308, 0.4092, 0.769], ["O", 0.813, 0.5736, 0.907], ["Si", 0.8147, 0.5885, 0.7073], ["O", 0.0606, 0.5808, 0.8377], ["O", 0.175, 0.0027, 0.6863], ["O", 0.7889, 0.779, 0.8282], ["La", 0.6257, 0.5965, 0.9147], ["O", 0.1318, 0.8848, 0.7374], ["N", 0.9491, 0.7461, 0.696], ["N", 0.9825, 0.471, 0.9557], ["O", 0.6133, 0.2995, 0.6312], ["La", 0.022, 0.3408, 0.8608], ["O", 0.0752, 0.1209, 0.7363], ["O", 0.0442, 0.8441, 0.8418], ["O", 0.5683, 0.0812, 0.7494], ["O", 0.3336, 0.6652, 0.6345], ["O", 0.832, 0.1401, 0.634], ["La", 0.2932, 0.1395, 0.803], ["O", 0.8528, 0.7108, 0.9596], ["La", 0.2521, 0.5266, 0.7332], ["O", 0.0769, 0.2154, 0.9673], ["O", 0.4455, 0.4087, 0.815], ["La", 0.9161, 0.8528, 0.7466], ["La", 0.9523, 0.1647, 0.7764], ["O", 0.9919, 0.3782, 0.7494], ["La", 0.1532, 0.4248, 0.9385], ["N", 0.803, 0.9519, 0.6781], ["La", 0.6283, 0.2076, 0.8461], ["La", 0.618, 0.8561, 0.8406], ["La", 0.3293, 0.0293, 0.9262], ["La", 0.2904, 0.5065, 0.8096], ["O", 0.3038, 0.3391, 0.711], ["O", 0.4101, 0.2189, 0.8512], ["O", 0.3207, 0.1635, 0.6354], ["La", 0.6686, 0.5533, 0.7921], ["O", 0.745, 0.6155, 0.7361], ["O", 0.3442, 0.1915, 0.7527], ["N", 0.9305, 0.1972, 0.9093], ["O", 0.2724, 0.3673, 0.8541], ["O", 0.8266, 0.2091, 0.7086], ["Si", 0.9329, 0.372, 0.7174], ["La", 0.069, 0.13, 0.6675], ["La", 0.6577, 0.9752, 0.7131], ["O", 0.2504, 0.9191, 0.7978], ["O", 0.4975, 0.4756, 0.9603], ["La", 0.7982, 0.7539, 0.6553], ["O", 0.9794, 0.9601, 0.6323], ["N", 0.8409, 0.4506, 0.7092], ["La", 0.0219, 0.7001, 0.9336], ["O", 0.1818, 0.8244, 0.6339], ["O", 0.3531, 0.199, 0.9639], ["O", 0.7112, 0.8748, 0.9607], ["O", 0.604, 0.0196, 0.6627], ["La", 0.5858, 0.2976, 0.7337], ["O", 0.5127, 0.3176, 0.9191], ["La", 0.2497, 0.8217, 0.8401], ["O", 0.0495, 0.3416, 0.8106], ["O", 0.3584, 0.6733, 0.8513], ["O", 0.5771, 0.5496, 0.6307], ["La", 0.5287, 0.861, 0.9337]]}, "definitions": "The barrier for holes is the channel's valence edge less the insulator's, and that for electrons is the insulator's conduction edge less the channel's. By our own rule, the glass's valence edge passes over one filled level for every 20 anions, which in oxides usually puts it 0.2 to 0.7 eV under the highest, and with nitrogen can put it further. Its conduction edge passes over up to as many empty levels that are spread over fewer than ten atoms.", "run_times": ["r²SCAN and HSE06 on the channel's crystal (4 atoms): 11 s on 16 vCPUs (Intel Xeon).", "melt, quench and vibrations of the glass with PET-MAD, 6 runs (103 atoms): 1,411 to 2,425 s each on 4 vCPUs (AMD EPYC).", "r²SCAN relaxation of the glass in the DFT code, 6 runs (103 atoms): 121 to 479 s each on 16 vCPUs (AMD EPYC).", "levels of the glass in the DFT code, once with HSE06 and twice with dielectric-dependent PBE0, 6 runs (103 atoms): 259 to 692 s each on 16 vCPUs (AMD EPYC, Intel Xeon).", "melt and quench of the insulator on the channel with PET-MAD, 10 runs (279 atoms): 893 to 1,565 s each on 16 vCPUs (AMD EPYC, Intel Xeon).", "r²SCAN relaxation of the stack in the DFT code, 10 runs (369 atoms): 496 to 1,208 s each on 16 vCPUs (AMD EPYC, Intel Xeon)."]}